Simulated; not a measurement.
{"what": "The least recoil energy that knocks Cu off a surface, as in sputtering and in the ion step of plasma atomic layer etching", "surface": "bare Cu(111), then modified (added O: 6 in the cell, or 9.1 per nm²)", "kick": "It's given to the Cu atom, along the outward normal.", "series": "Other records change the material, its ending, the modifier, its coverage, the kicked atoms or the angle.", "method": "Born–Oppenheimer molecular dynamics in plane-wave PAW DFT, with r²SCAN in VASP, a cutoff of 400 eV and no dipole correction. It has a shifted 2×2 mesh, Gaussian smearing of 0.2 eV, whose free energy it follows, and the PAW files Cu and O.", "search": "The kicked atoms are given one common velocity, and the rest start still, at 0 K. Velocity Verlet moves them on VASP's forces, with no thermostat and a time step that keeps each move under about 0.1 Å. As bonds stretch, the electrons are solved again from spin-polarised starts, and a lower state is taken. A trial near the threshold then goes back to about where that state became the lower. The energy that it still gains is added to the outward motion of the kicked atoms and their ligands. A trial ends once the leading atom has turned back, or has come clear, with whatever it carries, by 2.5 Å more than the covalent radii's sum and at least 4 Å, or by 0.8 Å less once it's over the whole slab and pulled by under 0.2 eV/Å. One that does neither in 1.6 ps or 700 steps, or that nears the slab's next image, counts as not leaving. One that is clear counts as leaving if it has energy to spare. That is its kinetic energy along the normal, less the binding that remains and the numerical drift of the total energy, of which a hot molecule, or one with atoms that weren't kicked, is charged only its rise's share. The binding comes from the slab and the fragment calculated apart, each neutral and as it stands. Kicks are tried until one that takes it off and one that doesn't lie within 6%. That assumes that a stronger kick never does less, which can fail where the atom runs into others or can take them with it. Where that seemed likely, a weaker kick was tried too.", "limits": "This is one site and one direction, and counts only the first flight. What leaves is taken to be neutral, and the electrons stay in their lowest state that was found. Their total spin is free to change, which a real flight may be too quick for, and would then cost more. There are no vibrations, which would spread the threshold, and no spin–orbit coupling, which would lower it for a heavy open-shell atom. It isn't the ion energy at which sputtering begins, since an ion passes on only part of its energy, and that has to be turned outwards.", "check_against_measurements": "Three thresholds in r²SCAN were checked against electron-beam damage. A threshold's largest part is the energy to free an atom, which was checked by 24 elements' cohesive energies, without zero-point or spin–orbit terms. In r²SCAN those are a mean of 0.36 eV (6%) off, and the differences between elements 0.51 eV (25%), of which 94% have the right sign. The three thresholds meet the marks that were set beforehand, but those differences miss theirs, of 20%, so a comparison between elemental solids is rough. Cu's own cohesive energy is 3.86 eV, 10.7% over the measured one (Kittel, 2005). Its bonds to other elements weren't checked.", "slab": "Cu₆₀O₆, over 66 Å². The slab was cut from the bulk crystal, with 5 atomic layers. The lowest 2 are held at the bulk's places. The modified layer is the lowest, in r²SCAN+rVV10 in our DFT code, of those that learned potentials proposed after 8,594 trial structures. A plasma leaves a layer that is less ordered, and often thicker. Its lattice is r²SCAN+rVV10's, from our DFT code. Its free atoms were relaxed in r²SCAN in VASP, to a largest force of 0.04 eV/Å.", "threshold_in_r²SCAN": {"eV": 7.61, "between_eV": [7.493, 7.825], "found": "where the spare energy vanishes, by interpolation", "the_Cu_leaves_just_above_it_as": "Cu", "ratio_to_the_frozen_removal_energy": 1.36}, "the_kicked_atoms": {"about": "In r²SCAN, before the kick. Bonds are judged by distance, up to 1.25 times the covalent radii's sum, but none is counted between a compound's cations, and only one for an H on a non-metal. Bader's charges scatter by about 0.1 e between like atoms.", "kicked_mass_Da": 63.5, "depth_of_the_Cu_under_the_highest_atom_Å": 0.75, "bonds_to_the_rest_Å": {"Cu–Cu": [2.48, 2.48, 2.71, 2.8, 2.95, 2.96], "Cu–O": [1.81, 1.83]}, "Bader_charges_e": {"the_kicked_Cu": 0.62, "mean_of_the_atoms_that_hold_it": {"Cu": 0.49, "O": -1.02}}}, "frozen_removal_energy": {"about": "The energy to take the kicked atoms far away with every atom frozen, theirs and the slab's, as single points on the r²SCAN structure. The slab and the free atoms are each neutral, and each the lowest that a few starting spins led to. The other methods start from r²SCAN's electronic states, and only rVV10 has long-range dispersion. Nothing relaxes, so it's more than a desorption energy.", "eV": {"r²SCAN": 5.61, "r²SCAN+rVV10": 5.83, "PBEsol": 5.63, "RPBE": 4.17}, "the_methods": "agree that it costs energy", "spread_eV": 1.66, "spread_%_of_r²SCAN's": 29.6, "moments_in_r²SCAN_μB": {"free Cu": 1, "the slab that is left": 0.0}}, "trials_in_r²SCAN": [{"kick_eV": 7.493, "outcome": "Cu comes clear, but would fall back", "after_fs": 257, "steps_calculated": 98, "highest_rise_Å": 4.97, "binding_that_remains_eV": 0.12, "spare_eV": -0.3, "gained_by_changes_of_spin_state_eV": 0.03, "drift_of_the_total_energy_%_of_the_kick": 4.9}, {"kick_eV": 7.825, "outcome": "Cu leaves", "after_fs": 168, "steps_calculated": 69, "highest_rise_Å": 4.62, "binding_that_remains_eV": 0.11, "spare_eV": 0.54, "gained_by_changes_of_spin_state_eV": 0.02, "drift_of_the_total_energy_%_of_the_kick": 4.4}, {"kick_eV": 8.158, "outcome": "Cu leaves", "after_fs": 151, "steps_calculated": 64, "highest_rise_Å": 4.57, "kinetic_energy_along_the_normal_eV": 1.38, "binding_that_remains_eV": 0.1, "spare_eV": 1.13, "gained_by_changes_of_spin_state_eV": 0.02, "drift_of_the_total_energy_%_of_the_kick": 1.8}], "the_slowest_flight_that_left": {"about": "In r²SCAN, after the kick of 7.825 eV. The rise, the kinetic energy and the pull are along the normal, for the centre of mass of the kicked atoms with any ligands that hung on them, less any that have broken away. Their moment is that within the PAW spheres, which hold only part of it.", "columns": ["fs", "rise_Å", "kinetic_energy_eV", "the_cell's_potential_energy_eV", "pull_back_eV_per_Å", "moment_μB"], "rows": [[10.52, 0.5, 7.04, 0.73, 2.55, 0.0], [22.64, 1.04, 5.78, 1.74, 2.15, 0.0], [36.05, 1.57, 4.58, 3.02, 2.37, 0.0], [48.67, 2.01, 3.58, 3.97, 2.16, 0.0], [66.07, 2.54, 2.49, 4.67, 1.84, 0.0], [87.07, 3.06, 1.75, 5.41, 0.98, 0.11], [108.06, 3.52, 1.37, 5.82, 0.63, 0.2], [135.06, 4.04, 1.11, 5.87, 0.42, 0.28], [162.06, 4.52, 1.0, 5.92, 0.1, 0.39]], "hardest_pull_eV_per_Å": 2.55, "at_a_rise_of_Å": 0.5, "as_Cu_comes_clear": {"angle_from_the_normal_deg": 26, "kinetic_energy_of_its_sideways_motion_eV": 0.23, "kinetic_energy_of_the_slab_eV": 1.05, "largest_move_of_an_atom_of_the_slab_Å": 0.84}}, "least_energy_of_a_particle_that_could_give_the_kick": {"about": "By the kinematics of one elastic head-on collision, from the r²SCAN threshold. They hold only for one direct hit from behind the atom, as by an electron that has crossed a thin foil, and aren't thresholds for a plasma's ions.", "an_ion_eV": {"He": 34.1, "Ne": 10.4, "Ar": 8.03, "Kr": 7.76, "Xe": 8.66}, "an_electron_keV": 186.0}, "tests_of_the_method": {"The frozen removal energy in r²SCAN on a shifted 4×4 mesh": {"eV": 5.61, "difference_eV": 0.0, "difference_%": 0.0}}, "structure": {"about": "In Å, with atoms counted from 0.", "cell": [[8.721, 0.0, 0.0], [-4.36, 7.553, 0.0], [0.0, 0.0, 24.8]], "symbols": ["Cu", "Cu", "Cu", "Cu", "Cu", "Cu", "Cu", "Cu", "Cu", "Cu", "Cu", "Cu", "Cu", "Cu", "Cu", "Cu", "Cu", "Cu", "Cu", "Cu", "Cu", "Cu", "Cu", "Cu", "Cu", "Cu", "Cu", "Cu", "Cu", "Cu", "Cu", "Cu", "Cu", "Cu", "Cu", "Cu", "Cu", "Cu", "Cu", "Cu", "Cu", "Cu", "Cu", "Cu", "Cu", "Cu", "Cu", "Cu", "Cu", "Cu", "Cu", "Cu", "Cu", "Cu", "Cu", "Cu", "Cu", "Cu", "Cu", "Cu", "O", "O", "O", "O", "O", "O"], "positions": [[-1.454, 2.518, 2.0], [-1.454, 5.035, 2.0], [-3.634, 6.294, 2.0], [0.727, 1.259, 2.0], [0.727, 3.776, 2.0], [2.907, 0.0, 2.0], [2.907, 2.518, 2.0], [2.907, 5.035, 2.0], [0.727, 6.294, 2.0], [5.087, 1.259, 2.0], [5.087, 3.776, 2.0], [7.267, 0.0, 2.0], [-0.727, 1.259, 4.056], [-0.727, 3.776, 4.056], [-2.907, 5.035, 4.056], [1.454, 0.0, 4.056], [1.454, 2.518, 4.056], [-0.727, 6.294, 4.056], [3.634, 1.259, 4.056], [3.634, 3.776, 4.056], [1.454, 5.035, 4.056], [5.814, 0.0, 4.056], [5.814, 2.518, 4.056], [3.634, 6.294, 4.056], [0.002, -0.003, 6.126], [0.001, 2.511, 6.197], [-2.195, 3.779, 6.183], [-2.171, 6.272, 6.146], [2.17, 1.257, 6.164], [-0.018, 5.008, 6.168], [4.351, -0.003, 6.127], [4.349, 2.506, 6.16], [2.168, 3.771, 6.183], [2.177, 6.282, 6.105], [6.539, 1.256, 6.112], [4.354, 5.025, 6.177], [-3.613, 6.208, 8.166], [0.679, 1.29, 8.306], [-1.453, 2.498, 8.215], [-1.447, 4.976, 8.29], [2.953, 0.004, 8.215], [0.755, 3.77, 8.357], [0.688, 6.28, 8.152], [5.097, 1.234, 8.238], [2.905, 2.52, 8.264], [2.897, 5.052, 8.272], [7.234, -0.033, 8.166], [5.056, 3.709, 8.298], [-3.279, 4.585, 10.721], [-0.669, 0.888, 12.226], [-2.053, 1.261, 10.199], [-6.406, 3.846, 10.32], [-0.776, 6.591, 10.542], [-0.414, 3.381, 10.656], [1.804, 6.297, 10.219], [4.386, 2.304, 10.321], [2.09, 1.419, 11.331], [4.126, 6.996, 10.251], [1.066, 7.755, 12.119], [3.216, 5.685, 12.165], [-1.483, 4.873, 10.308], [-2.863, 7.534, 9.556], [-0.536, 8.264, 11.379], [-1.78, -0.352, 12.978], [3.854, 4.09, 11.531], [0.482, 2.195, 11.727]], "held_atoms": [0, 1, 2, 3, 4, 5, 6, 7, 8, 9, 10, 11, 12, 13, 14, 15, 16, 17, 18, 19, 20, 21, 22, 23], "kicked_atoms": [49], "direction_of_the_kick": [0, 0, 1], "moves_of_over_0.2_Å_by_the_end_of_the_trial_at_7.825_eV": {"Cu 49": [-0.38, -0.38, 4.62], "Cu 50": [0.11, 0.02, 0.27], "Cu 52": [0.06, 0.0, 0.23], "Cu 55": [-0.01, -0.23, 0.13], "Cu 57": [0.15, 0.1, 0.31], "Cu 58": [-0.02, 0.21, 0.25], "Cu 59": [0.02, 0.47, 0.21], "O 60": [0.13, -0.04, 0.21], "O 62": [-0.1, 0.01, 0.25], "O 63": [-0.22, 0.14, 0.36], "O 64": [-0.05, 0.56, -0.03], "O 65": [-0.11, -0.52, -0.64]}}, "run_times": ["r²SCAN relaxation in VASP (66 atoms): 2,244 s on 32 vCPUs (AMD EPYC).", "single point in VASP (r²SCAN), 7 runs (65 to 66 atoms): 352 to 1,395 s each on 32 vCPUs (AMD EPYC, Intel Xeon).", "single points of a free atom or molecule in VASP, in several spin states (r²SCAN) (1 atoms): 79 s on 16 vCPUs (AMD EPYC).", "a leg of a r²SCAN trajectory in VASP, 13 runs (66 atoms): 2,441 to 5,957 s each on 32 vCPUs (AMD EPYC, Intel Xeon).", "single points in VASP (r²SCAN, r²SCAN+rVV10, PBEsol, RPBE), 2 runs (65 to 66 atoms): 422 to 641 s each on 32 vCPUs (AMD EPYC).", "single points of a free atom or molecule in VASP, in several spin states (r²SCAN, r²SCAN+rVV10, PBEsol, RPBE) (1 atoms): 105 s on 16 vCPUs (AMD EPYC).", "r²SCAN single point in VASP, with Bader's charges by critic2 (66 atoms): 312 s on 32 vCPUs (AMD EPYC)."]}